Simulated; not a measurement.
{"formula": "YZr2In", "space_group": "Cmcm", "property": "electric field gradients and quadrupole couplings", "method": {"name": "r²SCAN", "program": "dft", "known_error": "In our tests on 74 crystals, 83 quadrupole couplings of various elements lay typically 10% from the measured ones, and within 25% four times in five, though small ones can be far off."}, "notes": ["The gradients are for atoms at rest. Vzz is the tensor's principal value of largest size. A coupling is the size of eQVzz/h, for the isotope's tabulated quadrupole moment Q (Stone, IAEA, INDC(NDS)-0833, 2021). A site's number counts its element's sites in the structure's order.", "Spin–orbit coupling is left out, which can move the gradients at and beside In. In our tests it moved some heavy elements' by next to nothing, and Bi's in Bi₂Se₃ by over half."], "caution": "Some of these results are doubtful; see the notes after them.", "structure": {"cell": {"a": 4.182, "b": 21.706, "c": 4.584}, "sites": [["Y", "4c", 0, 0.1923, 0.25], ["Zr", "4c", 0, 0.5518, 0.25], ["Zr", "4c", 0, 0.9478, 0.25], ["In", "4c", 0, 0.3409, 0.25]], "relaxed_in": "r²SCAN", "starting_structure": "a calculated one from the Alexandria database"}, "values": {"sites": {"Y": {"Vzz_1e21_V_per_m2": -2.11, "asymmetry": 0.52}, "Zr1": {"Vzz_1e21_V_per_m2": -5.26, "asymmetry": 0.56, "isotope": "91Zr", "quadrupole_coupling_size_MHz": 22.4, "highest_NQR_line_MHz": 6.37}, "Zr2": {"Vzz_1e21_V_per_m2": -5.62, "asymmetry": 0.8, "isotope": "91Zr", "quadrupole_coupling_size_MHz": 23.9, "highest_NQR_line_MHz": 6.54}, "In": {"Vzz_1e21_V_per_m2": 8.67, "asymmetry": 0.48, "Vzz_axis": "along a", "isotope": "115In", "quadrupole_coupling_size_MHz": 162, "highest_NQR_line_MHz": 26.5}}}, "ground_state": {"method": "r²SCAN", "program": "dft", "energy_above_hull_meV_per_atom": 41, "magnetic_order": "none"}, "notes_on_the_results": {"notes": ["By Löwdin's projections, In's p orbital along the axis of Vzz holds 0.85 electrons, and the two across it 0.99 each on average. These counts move charge from anions to cations, so they compare only between sites with like neighbours, and to about 0.03 electron. In our tests an imbalance of under 0.2 electron followed the gradient poorly.", "At Y, Zr1 and Zr2, a coarser mesh of k-points may change the gradient by up to a quarter, or by 0.04 × 10²¹ V/m² where it is small."]}, "run_times": {"this_property": ["r²SCAN single point with electric field gradients, 2 runs (8 atoms): 13 s (900 k-points) and 19 s (1,980 k-points) on 16 vCPUs (AMD EPYC).", "r²SCAN single point (8 atoms, 432 k-points): 30 s on 4 vCPUs (AMD EPYC).", "Together these used 11 vCPU-minutes."]}}